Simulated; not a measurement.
{"material": "amorphous SiO₂/largely crystalline HfO₂ with an oxide layer of 50% Ge and 50% Sr, at 3.6×10¹⁴ cations/cm²", "family": "thinner and thicker dipole layers between amorphous silica and largely crystalline hafnia", "design": {"dopant": "Sr", "codopant": "Ge", "share": 50, "cations": 4}, "added_cations_1e14_per_cm2": {"Ge": 1.81, "Sr": 1.81}, "method": "Learned potentials made this structure. NEP89 quenched the two films, and PET-MAD relaxed them, and then, with every mass set to 25 u, melted the middle of the stack at 5000 K, held it at 3200 K for 4.5 ps, cooled it to 1400 K in 9 ps and then to 100 K, and relaxed it. r²SCAN at 500 eV (PAW, Γ point, dipole correction) then relaxed it for up to 12 steps, towards 0.12 eV/Å. Atoms tagged 0 stayed where the potentials put them, and those tagged 2 moved as one body. The undoped stacks' and crystalline oxides' values were calculated beforehand in the DFT code, with the same PAW files. A threshold shift is the vacuum step of a blank, which is the same stack with a layer of HfO₂, less this stack's. The blank's layer has as many cations as this one. What HSE06 adds to the blank is taken from a blank with eight. No cell was tested for whether bonds still join the silica to the hafnia.", "check_against_measurements": "At this dose the method failed its check. With La, Al and Y, mean shifts from the blank were 0.165 V off, where predicting no shift gives 0.166, though the three came out in the measured order. From the stack with no layer, which wasn't the check's zero, they were 0.05 V off. The measured values were interpolated or scaled from other doses, and the other elements and quantities are unchecked at this one. No measured shift was compared for Ge. Measured with Sr alone, in other stacks: the most negative of five caps of unknown dose (Kirsch et al., Applied Physics Letters, 2008), whose shifts were 0.25 to 0.6 V in size (Sivasubramani et al., VLSI Symposium 2007).", "limits": "There is no silicon channel, gate metal or fixed charge, and the layer was put at the interface by hand. The potentials have no explicit long-range electrostatics. PET-MAD's energies favour large dipoles more than r²SCAN's do, so it probably exaggerates differences between layers. The slab's free faces can set its gap. The melt's height is fixed by an assumed volume for each oxide, which the added thickness mostly repeats.", "note": "This is one small glass. Its step scatters from glass to glass by 0.6 to 1.2 V, depending on the layer, so only the mean of many is a prediction. A state's shares are as the DFT code divides it among the atoms, and another division would give other shares.", "zero_of_the_shifts": "The blank only adds HfO₂ to HfO₂, which should shift nothing, yet its vacuum step lies 0.21 ± 0.05 V from that of the stack with no layer, for an unknown cause. So the zero of these shifts is unsure by about that much, and those from the blank were mostly more negative than the measured ones.", "threshold_shift_of_all_cells_V": {"mean": -0.44, "standard_error": 0.072, "cells": 128, "mean_from_the_stack_with_no_layer": -0.226}, "r2SCAN": {"vacuum_step_hafnia_less_silica_eV": -1.333, "slab_gap_eV": 4.066, "highest_filled_state_shares": {"O": 0.95, "Si": 0.0, "Hf": 0.05, "Sr": 0.0, "Ge": 0.0}, "lowest_empty_state_shares": {"O": 0.55, "Si": 0.03, "Hf": 0.16, "Sr": 0.02, "Ge": 0.25}, "threshold_shift_V": 0.64, "largest_force_left_eV_per_angstrom": 0.389, "dopants": {"Ge": {"effective_coordination_number": 4.38, "oxygen_bond_angstrom": 1.81, "share_of_its_oxygens_on_Si": 0.33, "share_of_its_oxygens_on_Hf": 0.78}, "Sr": {"effective_coordination_number": 5.27, "oxygen_bond_angstrom": 2.534, "share_of_its_oxygens_on_Si": 0.42, "share_of_its_oxygens_on_Hf": 0.67}}, "Si_O_Si_bridges": 45, "oxygens_on_one_Si": 7, "O_O_bonds": 0}, "structure_from_the_learned_potentials": {"cell_angstrom": [10.5, 10.5, 28.0], "elements": "O Si O O Si O O O O O O O Si Si O O Si Si O O Si O O O O O O Si Si O Si Si O Si Si Si O Si O O O Si Si O O O O O Si Si O O Si Si O O O O O O Si O O O O Si O O O O Si O O O O Hf O O Hf O O O O O O O Hf O O O O O O Hf O O O O Hf O O O Hf Hf O O Hf Hf O O O O O O O O Hf O Hf O Hf Hf O Hf O Hf O Hf O Hf Hf O Hf O O Hf O Hf Hf O O Hf O Hf Sr O Sr Ge O O O O O Ge", "tags": "1110101000100111000001001001111110110001010111110001001000010100101100101222221122111122212121221122121111222111111212221222212121112121222112111111111111", "positions_angstrom": [[2.308, 5.049, 10.54], [1.448, 8.704, 12.033], [0.943, 3.321, 12.28], [10.174, 3.996, 5.414], [7.22, 1.338, 11.391], [6.128, 1.006, 5.891], [5.745, 1.526, 10.423], [4.032, 7.667, 8.515], [0.287, 7.834, 7.729], [8.171, 8.088, 8.079], [6.653, 10.444, 12.093], [9.475, 1.37, 5.805], [5.433, 10.312, 6.786], [3.338, 4.026, 9.718], [9.58, 8.567, 10.12], [9.035, 9.282, 12.735], [9.619, 8.668, 8.479], [2.504, 10.096, 7.047], [2.319, 4.42, 5.792], [2.261, 8.677, 6.245], [0.765, 8.012, 6.185], [6.709, 6.969, 10.055], [1.303, 0.606, 6.674], [10.314, 9.224, 5.574], [8.347, 6.903, 11.978], [5.412, 8.695, 6.468], [7.575, 3.194, 5.715], [3.99, 4.439, 14.348], [5.387, 9.455, 12.049], [4.812, 4.015, 10.408], [6.772, 6.768, 11.645], [9.815, 0.224, 12.834], [10.323, 4.105, 9.984], [4.936, 7.294, 7.211], [5.572, 3.88, 11.842], [1.223, 3.792, 10.766], [6.409, 2.52, 8.018], [6.594, 1.3, 9.079], [6.242, 6.45, 7.658], [2.288, 2.762, 9.988], [8.523, 5.543, 8.637], [9.385, 8.085, 11.682], [10.264, 0.127, 6.458], [8.004, 1.189, 9.887], [2.598, 3.863, 14.876], [4.512, 9.846, 13.368], [6.287, 5.321, 12.132], [5.915, 7.925, 12.383], [9.132, 2.937, 6.122], [0.816, 5.0, 6.046], [6.099, 10.469, 8.269], [2.367, 8.393, 10.756], [6.217, 2.586, 6.393], [9.75, 4.507, 8.511], [2.157, 8.467, 13.526], [9.269, 3.171, 7.726], [0.504, 5.069, 7.644], [4.152, 6.164, 6.334], [0.719, 6.55, 5.481], [4.633, 9.376, 10.584], [3.755, 4.588, 6.565], [4.429, 3.701, 12.977], [2.544, 9.824, 8.639], [3.454, 4.271, 8.129], [0.346, 7.524, 12.078], [7.463, 6.754, 8.651], [6.781, 2.808, 12.19], [8.739, 1.315, 12.257], [3.888, 0.28, 6.645], [4.923, 3.544, 6.066], [3.447, 8.815, 9.595], [9.679, 10.195, 7.921], [1.193, 2.293, 16.834], [2.779, 2.442, 20.566], [0.053, 2.434, 20.761], [4.183, 7.684, 21.056], [2.811, 0.685, 22.517], [8.063, 0.686, 22.518], [10.376, 4.011, 16.987], [0.765, 10.207, 12.111], [0.047, 5.931, 20.766], [8.057, 4.185, 22.532], [1.192, 9.505, 16.696], [9.144, 4.067, 18.839], [1.521, 4.443, 18.141], [9.372, 5.919, 16.976], [9.43, 4.181, 21.057], [2.807, 4.183, 22.527], [0.372, 0.679, 22.576], [9.18, 9.391, 16.937], [2.77, 5.928, 20.569], [3.898, 7.821, 18.915], [8.02, 5.928, 20.571], [8.014, 5.935, 18.495], [8.03, 2.444, 20.571], [0.054, 9.429, 20.758], [3.947, 0.699, 18.944], [0.929, 6.713, 15.53], [1.521, 2.433, 22.149], [8.06, 7.682, 22.522], [1.465, 7.558, 18.335], [5.618, 7.688, 22.586], [3.122, 9.982, 14.736], [1.131, 2.705, 14.148], [3.64, 6.034, 14.02], [9.214, 0.686, 18.872], [4.183, 4.185, 21.056], [6.772, 2.437, 22.154], [5.3, 9.433, 20.765], [4.14, 2.605, 17.094], [6.675, 2.111, 16.702], [9.201, 2.296, 16.913], [9.24, 7.677, 18.905], [3.951, 4.168, 18.977], [6.375, 9.648, 16.824], [0.368, 7.682, 22.581], [2.859, 6.032, 18.517], [5.623, 0.685, 22.579], [9.435, 7.68, 21.054], [5.616, 4.185, 22.585], [7.708, 9.329, 18.358], [4.189, 0.687, 21.053], [2.808, 7.682, 22.524], [6.767, 5.934, 22.157], [5.304, 2.438, 20.764], [7.833, 2.349, 18.395], [5.296, 5.936, 20.77], [2.674, 9.456, 18.3], [2.777, 9.432, 20.568], [10.463, 7.763, 17.073], [0.009, 0.617, 17.272], [5.316, 4.325, 15.343], [1.52, 9.429, 22.149], [3.354, 8.095, 15.742], [8.029, 9.432, 20.569], [2.579, 2.477, 18.408], [0.366, 4.18, 22.583], [9.44, 0.681, 21.051], [6.77, 9.434, 22.151], [1.448, 0.625, 18.696], [10.169, 3.806, 15.024], [1.516, 5.929, 22.153], [6.626, 4.376, 17.997], [5.357, 0.779, 17.368], [8.039, 2.506, 14.542], [4.182, 5.747, 17.055], [5.611, 7.472, 15.989], [2.406, 7.059, 14.722], [6.834, 7.44, 18.08], [2.323, 1.135, 14.298], [3.69, 10.351, 16.64], [6.7, 0.66, 18.88], [10.158, 0.977, 14.251], [5.028, 4.172, 17.179]]}, "structure_after_r2SCAN": {"cell_angstrom": [10.5, 10.5, 28.0], "elements": "O Si O O Si O O O O O O O Si Si O O Si Si O O Si O O O O O O Si Si O Si Si O Si Si Si O Si O O O Si Si O O O O O Si Si O O Si Si O O O O O O Si O O O O Si O O O O Si O O O O Hf O O Hf O O O O O O O Hf O O O O O O Hf O O O O Hf O O O Hf Hf O O Hf Hf O O O O O O O O Hf O Hf O Hf Hf O Hf O Hf O Hf O Hf Hf O Hf O O Hf O Hf Hf O O Hf O Hf Sr O Sr Ge O O O O O Ge", "tags": "1110101000100111000001001001111110110001010111110001001000010100101100101222221122111122212121221122121111222111111212221222212121112121222112111111111111", "positions_angstrom": [[2.378, 4.938, 10.566], [1.538, 8.328, 12.002], [0.984, 3.118, 12.117], [10.174, 3.996, 5.414], [7.487, 1.146, 11.36], [6.128, 1.006, 5.891], [5.837, 1.659, 10.486], [4.032, 7.667, 8.515], [0.287, 7.834, 7.729], [8.171, 8.088, 8.079], [6.77, 10.265, 11.929], [9.475, 1.37, 5.805], [5.433, 10.312, 6.786], [3.388, 3.96, 9.681], [9.577, 8.542, 10.132], [9.172, 9.015, 12.842], [9.619, 8.668, 8.479], [2.504, 10.096, 7.047], [2.319, 4.42, 5.792], [2.261, 8.677, 6.245], [0.765, 8.012, 6.185], [6.716, 6.99, 10.035], [1.303, 0.606, 6.674], [10.314, 9.224, 5.574], [8.393, 6.72, 11.926], [5.412, 8.695, 6.468], [7.575, 3.194, 5.715], [4.468, 4.358, 13.905], [5.479, 9.283, 11.942], [4.922, 3.971, 10.174], [6.823, 6.558, 11.567], [9.997, -0.053, 12.911], [10.351, 4.084, 9.954], [4.936, 7.294, 7.211], [5.816, 3.506, 11.475], [1.267, 3.688, 10.665], [6.409, 2.52, 8.018], [6.594, 1.3, 9.079], [6.242, 6.45, 7.658], [2.333, 2.691, 9.855], [8.523, 5.543, 8.637], [9.433, 7.91, 11.646], [10.264, 0.127, 6.458], [8.038, 1.039, 9.794], [3.021, 3.965, 14.491], [4.581, 9.591, 13.234], [6.418, 5.047, 11.88], [6.023, 7.746, 12.346], [9.132, 2.937, 6.122], [0.816, 5.0, 6.046], [6.099, 10.469, 8.269], [2.44, 8.211, 10.693], [6.217, 2.586, 6.393], [9.75, 4.507, 8.511], [2.248, 7.99, 13.452], [9.269, 3.171, 7.726], [0.504, 5.069, 7.644], [4.152, 6.164, 6.334], [0.719, 6.55, 5.481], [4.69, 9.317, 10.508], [3.755, 4.588, 6.565], [4.708, 3.348, 12.663], [2.544, 9.824, 8.639], [3.454, 4.271, 8.129], [0.371, 7.224, 11.914], [7.463, 6.754, 8.651], [7.206, 2.693, 12.016], [8.986, 1.006, 12.186], [3.888, 0.28, 6.645], [4.923, 3.544, 6.066], [3.456, 8.788, 9.561], [9.679, 10.195, 7.921], [1.524, 2.36, 16.151], [3.056, 2.501, 19.938], [0.33, 2.493, 20.133], [4.46, 7.742, 20.428], [3.088, 0.744, 21.889], [8.34, 0.745, 21.89], [10.728, 4.213, 16.497], [0.938, 9.858, 12.244], [0.324, 5.989, 20.137], [8.334, 4.244, 21.904], [1.468, 9.454, 15.97], [9.424, 4.202, 18.259], [1.813, 4.333, 17.79], [9.606, 6.036, 16.366], [9.707, 4.24, 20.429], [3.084, 4.241, 21.899], [0.649, 0.738, 21.948], [9.476, 9.39, 16.366], [3.047, 5.987, 19.941], [4.177, 7.816, 18.322], [8.297, 5.987, 19.943], [8.213, 5.994, 17.883], [8.306, 2.503, 19.943], [0.33, 9.488, 20.13], [4.218, 0.728, 18.344], [1.698, 6.215, 15.821], [1.797, 2.492, 21.521], [8.336, 7.74, 21.894], [1.677, 7.756, 17.985], [5.895, 7.747, 21.958], [2.999, 9.841, 14.429], [1.582, 2.748, 13.967], [4.159, 5.981, 13.614], [9.447, 0.71, 18.195], [4.46, 4.244, 20.428], [7.048, 2.495, 21.525], [5.576, 9.492, 20.137], [4.45, 2.64, 16.537], [7.032, 2.125, 16.126], [9.562, 2.47, 16.405], [9.497, 7.726, 18.317], [4.288, 4.285, 18.344], [6.695, 9.748, 16.183], [0.645, 7.741, 21.953], [3.044, 6.115, 17.827], [5.9, 0.744, 21.951], [9.712, 7.738, 20.426], [5.893, 4.244, 21.957], [7.965, 9.417, 17.748], [4.466, 0.745, 20.425], [3.084, 7.74, 21.896], [7.044, 5.993, 21.529], [5.581, 2.496, 20.136], [8.134, 2.409, 17.807], [5.573, 5.995, 20.142], [2.983, 9.465, 17.732], [3.054, 9.491, 19.94], [10.728, 7.787, 16.657], [0.209, 0.664, 16.52], [5.784, 4.271, 14.879], [1.796, 9.488, 21.521], [3.674, 8.044, 15.551], [8.306, 9.491, 19.941], [2.845, 2.454, 17.799], [0.642, 4.239, 21.955], [9.717, 0.74, 20.423], [7.046, 9.492, 21.523], [1.697, 0.643, 17.953], [10.532, 3.953, 14.557], [1.792, 5.988, 21.525], [6.915, 4.408, 17.46], [5.644, 0.838, 16.752], [8.392, 2.806, 14.168], [4.404, 5.762, 16.379], [5.986, 7.693, 15.175], [2.947, 6.726, 14.66], [7.105, 7.52, 17.41], [2.593, 1.089, 13.809], [3.933, 10.407, 16.086], [6.934, 0.721, 18.294], [10.348, 0.745, 14.299], [5.294, 4.238, 16.691]]}, "run_times": ["melt and quench of 2 cells with the learned potential PET-MAD, 64 runs (154 atoms): 1,842 to 5,367 s each on 4 vCPUs (AMD EPYC, Intel Xeon).", "r²SCAN relaxation, 128 runs (154 atoms): 109 to 813 s each on 16 vCPUs (AMD EPYC, Intel Xeon).", "HSE06 single point, 4 runs (154 atoms): 447 to 645 s each on 16 vCPUs (AMD EPYC)."]}